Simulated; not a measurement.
{"formula": "Ba2InO3F", "space_group": "P4/nmm", "property": "Seebeck coefficient against doping and temperature", "of": {"carriers": "electrons"}, "method": {"name": "Boltzmann equation at a constant relaxation time, on HSE06's bands with spin–orbit coupling, as our own script fitted them to its levels and r²SCAN's", "program": "The DFT code and BoltzTraP2 26.3.1", "known_error": "In our only tests with gaps over 1 eV in r²SCAN, on three oxides and TiCoSb, whose gaps reach 2.2 eV, it fell short of all 14 measured coefficients, typically by a third. Our checks add no k-points between the lines that a note describes, so a value can occasionally be off by several times what they show, above all where many bands cross near an edge, as in a supercell."}, "notes": ["Each mass is that of one parabolic band with as many electrons and the same conductivity or Seebeck coefficient.", "The values without an axis are for grains of all orientations side by side.", "While one sign of carrier conducts, the coefficient depends on how the relaxation time changes with energy, and not on its length. The second set of values has scattering in proportion to the density of states, which in doped crystals missed measurements by more, nearly always falling short, and sometimes had the wrong sign.", "Doping only moves the Fermi level in the static crystal's bands, which is crude at 10²¹ per cm³. Phonon drag and polarons are left out, and whether the crystal can be so doped or so heated isn't calculated.", "The remaining notes are on the crystal's structure and ground state.", "The gap in r²SCAN is typically 20 to 30% too narrow, by our tests."], "caution": "Some of these results are doubtful; see the notes after them.", "values": {"net_doping_per_cm3": [1e+18, 1e+19, 1e+20, 1e+21], "seebeck_coefficient_microvolt_per_K": {"300 K": [-374, -187, -57, null], "600 K": [-467, -273, -110, null], "900 K": [-527, -331, -156, null]}, "seebeck_coefficient_with_scattering_by_density_of_states_microvolt_per_K": {"300 K": [-327, -144, -32, null], "600 K": [-413, -221, -64, null], "900 K": [-465, -270, -98, null]}, "seebeck_coefficient_by_axis_microvolt_per_K": {"a": {"300 K": [-376, -189, -61, null], "600 K": [-473, -279, -117, null], "900 K": [-534, -338, -162, null]}, "c": {"300 K": [-366, -177, -27, null], "600 K": [-440, -243, -64, null], "900 K": [-479, -282, -94, null]}}, "conductivity_over_relaxation_time_1e18_per_ohm_m_s": {"300 K": [0.074, 0.73, 6.6, null], "600 K": [0.07, 0.7, 6.4, null], "900 K": [0.066, 0.66, 6.2, null]}, "conductivity_over_relaxation_time_by_axis_1e18_per_ohm_m_s": {"a": {"300 K": [0.091, 0.9, 8.6, null], "600 K": [0.089, 0.88, 8.5, null], "900 K": [0.086, 0.86, 8.4, null]}, "c": {"300 K": [0.04, 0.39, 2.6, null], "600 K": [0.033, 0.32, 2.2, null], "900 K": [0.026, 0.25, 1.8, null]}}, "fermi_level_above_the_conduction_band_bottom_eV": {"300 K": [-0.05, 0.03, 0.18, null], "600 K": [-0.15, -0.02, 0.17, null], "900 K": [-0.28, -0.09, 0.14, null]}, "conductivity_mass_in_electron_masses": {"300 K": [0.38, 0.39, 0.43, null], "600 K": [0.4, 0.41, 0.44, null], "900 K": [0.43, 0.43, 0.46, null]}, "seebeck_mass_in_electron_masses": {"300 K": [0.4, 0.4, 0.41, null], "600 K": [0.41, 0.41, 0.44, null], "900 K": [0.43, 0.43, 0.46, null]}, "highest_power_factor_over_relaxation_time_1e10_W_per_m_K2_s": {"300 K": 2.8, "600 K": 8.2, "900 K": 16}, "doping_at_that_power_factor_per_cm3": {"300 K": 2e+19, "600 K": 3e+20, "900 K": 3e+20}, "seebeck_coefficient_at_that_power_factor_microvolt_per_K": {"300 K": -131, "600 K": -68, "900 K": -104}, "with_a_coefficient_of_at_least_100_microvolt_per_K": {"highest_power_factor_over_relaxation_time_1e10_W_per_m_K2_s": {"600 K": 7.9}, "doping_at_that_power_factor_per_cm3": {"600 K": 8e+19}, "seebeck_coefficient_at_that_power_factor_microvolt_per_K": {"600 K": -125}}, "gap_of_these_bands_eV": 3.62}, "structure": {"origin_choice": 2, "cell": {"a": 4.178, "c": 13.923}, "sites": [["Ba", "2c", 0.25, 0.25, 0.1021], ["Ba", "2c", 0.25, 0.25, 0.3801], ["In", "2c", 0.25, 0.25, 0.7663], ["O", "2c", 0.25, 0.25, 0.9179], ["O", "4f", 0.75, 0.25, 0.2591], ["F", "2c", 0.25, 0.25, 0.5743]], "relaxed_in": "r²SCAN", "starting_structure": "a calculated one from the Materials Project"}, "ground_state": {"method": "r²SCAN", "program": "dft", "energy_above_hull_meV_per_atom": 0, "magnetic_order": "none"}, "notes_on_the_results": {"notes": ["The bands are r²SCAN's, corrected by a fit to HSE06's own levels at 37 k-points. Near the edges the fit misses a point that is left out of it by about 2 meV, on average.", "The bands have a gap of 3.62 eV, against a gap of 2.83 eV in r²SCAN with spin–orbit coupling.", "The sums count the calculated bands' states within 1.2 eV of the band edges, with BoltzTraP2's limit on the Fermi function's argument (fd._FD_XMAX) set to 60. For the second set, our script finds the mean squared velocity at each energy in bins of 0.005 meV, on up to eight randomly shifted k-meshes.", "BoltzTraP2 interpolated the bands from 195 k-points that symmetry leaves distinct, and misses further points near the edges by about 1 meV. The crystal's lattice planes lie up to 13.9 Å apart, so each k-point near a band edge was put on a line of 12 across the zone, at right angles to those planes. As a check, the sums were repeated with lines of half as many, and with a Fourier series that is smoother from one line to the next, each time with other random shifts. That changes the given tables of Seebeck coefficients and conductivities by 1% or less, with a coefficient's size taken as at least 86 μV/K and at most 500.", "A null Seebeck coefficient at one doping is where the Fermi level would lie over 0.5 eV beyond the gap, which wasn't calculated.", "The highest power factor is sought among the dopings of 10¹⁷ to 10²¹ per cm³ that give the coefficient the carriers' own sign, and leave the Fermi level within 0.5 eV of the gap. At 600 K its coefficient is under 100 μV/K in size, so the carriers' own conduction of heat would leave a poor thermoelectric."]}, "run_times": {"this_property": ["r²SCAN+SOC single point with band energies, 4 runs (14 atoms, 36 k-points): from 9 s (bands at 6 k-points) to 28 s (bands at 79 k-points) on 16 vCPUs (AMD EPYC), summing to 64 s.", "r²SCAN+SOC single point with band energies (14 atoms, 36 k-points, bands at 4 k-points): 23 s on 4 vCPUs (AMD EPYC).", "Gaussian-process model of a hybrid's correction to the bands, 3 runs: 1 s each on 4 vCPUs (Intel Xeon), summing to 3 s.", "HSE06+SOC single point with band energies, 2 runs (14 atoms, 16 k-points, light settings): 73 s (bands at 13 k-points) and 96 s (bands at 18 k-points) on 16 vCPUs (AMD EPYC).", "r²SCAN+SOC single point with band energies (14 atoms, 36 k-points, bands at 115 k-points): 76 s on 16 vCPUs (Intel Xeon).", "BoltzTraP2, band interpolation and Boltzmann transport, 3 runs (14 atoms, 11 bands): from 15 s (135 irreducible k-points) to 20 s (195 irreducible k-points) on 4 vCPUs (AMD EPYC), summing to 54 s.", "Together these used 88 vCPU-minutes."]}}